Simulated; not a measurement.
{"formula": "NH4InBr4", "space_group": "I4_1/a", "property": "effective masses", "method": {"name": "r²SCAN+rVV10 without spin–orbit coupling or phonons, as the bare bands' conductivity masses, averaged over each edge's carriers at 300 K", "program": "The DFT code and BoltzTraP2 26.3.1"}, "notes": ["A carrier's mass is the harmonic mean over directions.", "The distance to the next band is the least at one k-point, among the states within 0.1 eV of the edge.", "Spin–orbit coupling on its heavy atoms can change the masses markedly.", "Spin–orbit coupling splits a degenerate valence top, and can make the holes' density-of-states mass lighter.", "The remaining notes are on the crystal's structure and ground state.", "In a crystal of molecules, the gap in r²SCAN+rVV10 was typically 35 to 45% narrower than by G₀W₀ in our tests."], "caution": "Some of these results are doubtful; see the notes after them.", "structure": {"origin_choice": 2, "cell": {"a": 7.3, "c": 15.943}, "sites": [["N", "4a", 0, 0.25, 0.125], ["H", "16f", 0.0386, 0.1422, 0.1624], ["In", "4b", 0, 0.25, 0.625], ["Br", "16f", 0.1646, 0.4925, 0.7098]], "relaxed_in": "r²SCAN+rVV10", "starting_structure": "a calculated one, made by putting other elements into a structure from the Materials Project or the Crystallography Open Database and relaxing it with the learned potential PET-OMat"}, "values": {"electron_mass_mₑ": 0.5, "electron_masses_by_direction_mₑ": {"in the ab plane": 0.48, "along c": 0.55}, "electron_density_of_states_mass_mₑ": 0.48, "effective_density_of_conduction_states_at_300_K_per_cm3": 8.4e+18, "conduction_bottom_at": "Γ", "distance_to_the_next_conduction_band_eV": 0.9, "hole_mass_mₑ": 5.1, "hole_masses_by_direction_mₑ": {"in the ab plane": 3.5, "along c": 45}, "hole_density_of_states_mass_mₑ": 9.3, "effective_density_of_valence_states_at_300_K_per_cm3": 7.1e+20, "valence_top_at": "Γ", "distance_to_the_next_valence_band_eV": 0.0}, "ground_state": {"method": "r²SCAN+rVV10", "program": "dft", "energy_above_hull_meV_per_atom": 8, "magnetic_order": "none"}, "notes_on_the_results": {"notes": ["Two bands meet at the valence top, to within 5 meV."], "on_the_method": {"known_error": "We have no test on crystals of molecules or on bands as narrow as its holes', whose masses depend strongly on the functional, and whose real carriers often hop as small polarons."}}, "run_times": {"this_property": ["r²SCAN+rVV10 single point with band energies, 6 runs (20 atoms, 32 k-points): from 6 s (bands at 12 k-points) to 49 s (bands at 148 k-points) on 16 vCPUs (Intel Xeon), summing to 2.8 min.", "BoltzTraP2, band interpolation and Boltzmann transport (20 atoms, 8 bands, 278 irreducible k-points): 10 s on 4 vCPUs (Intel Xeon).", "Together these used 45 vCPU-minutes."]}}